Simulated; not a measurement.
{"formula": "KZnPuSe3", "space_group": "Cmcm", "property": "Bader charges", "method": {"name": "r²SCAN+rVV10, with Bader's analysis of the density", "program": "our DFT code", "known_error": "In our tests on over 100 crystals, our DFT code's and VASP's mean charges of an element differed by 0.01 e in the median, and by about 0.3 e at most, in perchlorates, where our DFT code's match a calculation with all the electrons."}, "notes": ["A Bader charge is not an oxidation state: in a salt it's usually smaller, and in an alloy it also counts how the atoms share the space.", "Our own script averages the atoms' charges, and gives any maximum of the density on a bond between two like atoms of a non-metal or metalloid to those atoms.", "The values leave out spin–orbit coupling.", "The remaining notes are on the crystal's structure and ground state.", "A partly filled 5f shell has several states in r²SCAN, and a calculation can end in one that is up to 0.1 eV per atom above the lowest, with another gap and another ranking of the magnetic orders.", "r²SCAN puts the filled 5f levels of plutonium too high and the empty ones too low, so the real gap may be much wider than r²SCAN's.", "r²SCAN+rVV10 can choose the wrong magnetic order, or give one to a crystal that really has none."], "caution": "The crystal's structure or ground state is in some doubt; see the notes after the results.", "values": {"mean_charges_e": {"K": 0.83, "Zn": 0.71, "Pu": 1.72, "Se": -1.09}, "mean_basin_volumes_Å3": {"K": 21.7, "Zn": 14.3, "Pu": 21.2, "Se": 36.4}}, "structure": {"cell": {"a": 4.173, "b": 14.28, "c": 11.182}, "sites": [["K", "4c", 0, 0.2541, 0.25], ["Zn", "4c", 0, 0.5387, 0.25], ["Pu", "4a", 0, 0, 0], ["Se", "4c", 0, 0.9343, 0.25], ["Se", "8f", 0, 0.3684, 0.569]], "relaxed_in": "r²SCAN+rVV10", "starting_structure": "a calculated one from the Alexandria database"}, "ground_state": {"method": "r²SCAN+rVV10", "program": "our DFT code", "energy_above_hull_meV_per_atom": 18, "magnetic_order": "ferromagnetic", "kind_of_order_is_decided_in_this_method": false}, "notes_on_the_results": {"notes": ["The remaining notes are on the crystal's structure and ground state.", "The ground state's moments on plutonium are the spins alone, without the orbital moments that spin–orbit coupling brings. The real moments on plutonium, and their order, may be quite different, or they may vanish.", "The magnetic order is undecided, since the lowest states are too close to rank with confidence."]}, "run_times": {"this_property": ["Our DFT code, r²SCAN+rVV10 single point with Bader charges (12 atoms, 144 k-points, spin-polarised): 2.3 min on 16 vCPUs (Intel Xeon)."]}}